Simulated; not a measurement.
{"formula": "BiScS3", "space_group": "R3c", "property": "effective masses", "method": {"name": "r²SCAN without spin–orbit coupling or phonons, as the bare bands' conductivity masses, averaged over each edge's carriers at 300 K", "program": "The DFT code and BoltzTraP2 26.3.1", "known_error": "Without spin–orbit coupling, masses in compounds of Tl, Pb, Bi, Po or At can be far off, and in our tests on two lead chalcogenides were about four times the measured ones or more."}, "notes": ["A carrier's mass is the harmonic mean over directions.", "The distance to the next band is the least at one k-point, among the states within 0.1 eV of the edge.", "Spin–orbit coupling on its heavy atoms can change the masses markedly.", "Coordinates of k are in the reciprocal axes of the conventional cell.", "The remaining notes are on the crystal's structure and ground state.", "Without spin–orbit coupling, the gap in r²SCAN of a compound of Pb, Bi or Po can be far wider than the real one, as it is in PbTe and Bi₂Te₃.", "With spin–orbit coupling a gap in r²SCAN is usually too narrow, so it needn't be nearer the real one than the gap without."], "values": {"electron_mass_mₑ": 1.0, "electron_masses_by_direction_mₑ": {"in the ab plane": 1.8, "along c": 0.54}, "electron_density_of_states_mass_mₑ": 4.5, "effective_density_of_conduction_states_at_300_K_per_cm3": 2.4e+20, "conduction_bottom_at": "near k = (0.17, 0, 0.17)", "distance_to_the_next_conduction_band_eV": 0.0, "hole_mass_mₑ": 1.0, "hole_masses_by_direction_mₑ": {"in the ab plane": 1.1, "along c": 0.98}, "hole_density_of_states_mass_mₑ": 3.8, "effective_density_of_valence_states_at_300_K_per_cm3": 1.9e+20, "valence_top_at": "near k = (0.24, 0, 0.02)", "distance_to_the_next_valence_band_eV": 0.22}, "structure": {"cell": {"a": 6.83, "c": 17.834}, "sites": [["Bi", "6a", 0, 0, 0], ["Sc", "6a", 0, 0, 0.1996], ["S", "18b", 0.0614, 0.3481, 0.2727]], "relaxed_in": "r²SCAN", "starting_structure": "a calculated one, made by putting other elements into a structure from the Materials Project or the Crystallography Open Database and relaxing it with the learned potential PET-OMat"}, "ground_state": {"method": "r²SCAN", "program": "dft", "energy_above_hull_meV_per_atom": 38, "magnetic_order": "none"}, "notes_on_the_results": {"notes": ["The valence band comes within 0.02 eV of its top at a point near k = (0.14, 0.14, 0) too."]}, "run_times": {"this_property": ["r²SCAN single point with band energies, 2 runs (10 atoms, 50 k-points): 8 s (bands at 2 k-points) and 13 s (bands at 32 k-points) on 4 vCPUs (AMD EPYC).", "r²SCAN single point with band energies, 5 runs (10 atoms, 50 k-points): from 16 s (bands at 182 k-points) to 19 s (bands at 261 k-points) on 16 vCPUs (AMD EPYC), summing to 85 s.", "BoltzTraP2, band interpolation and Boltzmann transport (10 atoms, 5 bands, 705 irreducible k-points): 17 s on 4 vCPUs (Intel Xeon).", "Together these used 25 vCPU-minutes."]}}